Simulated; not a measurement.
{"formula": "Ba3GeO", "space_group": "Pnma", "property": "barrier to an ion's migration", "of": {"ion": "O", "charge": -2, "mechanism": "interstitial", "path": "the easiest"}, "method": {"name": "r²SCAN+rVV10 in a supercell, on paths from nudged elastic bands in the learned potential PET-OMat", "program": "The DFT code, with UPET 0.3.1 and ASE 3.30 for the paths", "known_error": "For insulators' own interstitials we have compared only four barriers with measurements, and plain r²SCAN was 0.2 to 0.4 eV too low for F in three fluorites, and 0.06 for Ag in AgBr."}, "notes": ["Within one search, any second potential only recalculates the energies, with no atom moved, and its figures aren't given here."], "caution": "The crystal's structure or ground state is in some doubt; see the notes after the results.", "structure": {"cell": {"a": 7.58, "b": 10.705, "c": 7.511}, "sites": [["Ba", "4c", 0.0148, 0.25, 0.073], ["Ba", "8d", 0.217, 0.0379, 0.7162], ["Ge", "4c", 0.4706, 0.25, 0.9902], ["O", "4a", 0, 0, 0]], "relaxed_in": "r²SCAN+rVV10", "starting_structure": "a calculated one from the Materials Project"}, "values": {"barrier_eV": null}, "ground_state": {"method": "r²SCAN+rVV10", "program": "dft", "energy_above_hull_meV_per_atom": 0, "magnetic_order": "none"}, "notes_on_the_results": {"notes": ["No barrier is given, since with the charge of O as a simple ion, the supercell of one of the interstitial's forms has no gap left, so either that isn't its charge or the supercell is too small.", "The search ran in the learned potential PET-OMat, in a supercell of 80 atoms that repeats every 15.0 Å, with the crystal's lattice held. The interstitial is made by adding O²⁻, against a uniform background charge.", "As the potential relaxes it in this supercell, without DFT, the interstitial can rest in several forms. Form A is at (0.02, 0.75, 0.26), with 1 Ge at 2.00 Å and 5 Ba at 2.69 to 2.80 Å. Form B, which is 0.26 eV higher, is at (0.18, 0.25, 0.45), with 1 Ge at 2.02 Å and 4 Ba at 2.63 to 2.77 Å. Form C, which is 0.28 eV higher, is at (0.11, 0.13, 0.39), with 1 Ge at 2.03 Å and 5 Ba at 2.67 to 3.01 Å. Form D, which is 0.36 eV higher, is at (0.39, 0.14, 0.06), with 1 Ge at 1.97 Å and 4 Ba at 2.55 to 2.97 Å.", "Energies are counted from the interstitial's lowest form, and the potential's values, in the same supercell, are in brackets. Those values, all of the potential's other figures below and the lengths of the hops come from structures that the potential relaxed and DFT didn't. The interstitial's hop calculated in r²SCAN+rVV10 is one from form C to form D, of 3.21 Å, with its saddle at 0.68 eV (1.33).", "The potential's own energies, on structures that it relaxed and DFT didn't, give 1.33 eV in this supercell. DFT has no energy for the saddle that limits the path, so none of its figures counts as a value.", "The remaining notes are on the crystal's structure and ground state.", "In r²SCAN+rVV10, a gap as narrow as this crystal's is often half the real one, or less."]}, "run_times": {"this_property": ["The learned potential PET-MAD, relaxations and nudged elastic bands for an interstitial's hops, then single points of the smaller cell in PET-OMat (81 atoms, at least 18 paths, minima and saddles relaxed again with 321 atoms): 59 min on 16 vCPUs (AMD EPYC).", "The learned potential PET-OMat, relaxations and nudged elastic bands for an interstitial's hops, then single points of the smaller cell in PET-MAD (81 atoms, at least 19 paths, minima and saddles relaxed again with 321 atoms): 27 min on 16 vCPUs (Intel Xeon).", "The learned potential PET-OMat, finite-difference Hessian to precondition DFT's steps, 2 runs (81 atoms): 48 to 50 s each on 4 vCPUs (Intel Xeon).", "r²SCAN+rVV10 single point, 7 runs (81 atoms, 4 k-points, charged cell): 31 to 54 s each on 16 vCPUs (AMD EPYC), summing to 4.5 min.", "Together these used 24 vCPU-hours."]}}